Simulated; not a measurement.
{"formula": "La3RuSn", "space_group": "P-1", "property": "Mössbauer parameters", "of": {"nucleus": "99Ru"}, "method": {"name": "r²SCAN", "program": "dft", "known_error": "In our tests its isomer shifts missed 11 measured ones by 0.06 mm/s on average, of a range of 1.9."}, "notes": ["The parameters are for atoms at rest. Velocities are for the γ ray of 89.4 keV. The coupling is eQVzz, for the excited level's tabulated quadrupole moment Q of +231 mb (Stone, IAEA, INDC(NDS)-0833, 2021).", "The isomer shift is against Ru metal, from the density at the nucleus by a straight line that is fitted to the measured shifts of 11 sites. Four of those are complex ions, which we calculated in salts of our own choice. We haven't compared this nucleus's calculated couplings with measured ones.", "Spin–orbit coupling is left out, which can move the gradients at and beside Sn. In our tests it moved some heavy elements' by next to nothing, and Bi's in Bi₂Se₃ by over half.", "Where the asymmetry is near 1, the signs and Vzz's axis say little."], "caution": "The crystal's structure or ground state is in some doubt; see the notes after the results.", "values": {"sites": {"Ru": {"isomer_shift_mm_per_s": -0.09, "quadrupole_coupling_mm_per_s": -1.04, "Vzz_1e21_V_per_m2": -13.4, "asymmetry": 0.83, "Vzz_axis": "at 85° to its shortest bond (to La)"}}}, "structure": {"cell": {"a": 6.156, "b": 7.011, "c": 6.989, "alpha": 85.48, "beta": 79.58, "gamma": 87.88}, "sites": [["La", "2i", 0.1397, 0.2077, 0.3525], ["La", "2i", 0.3215, 0.043, 0.8225], ["La", "2i", 0.3449, 0.524, 0.7694], ["Ru", "2i", 0.3707, 0.8137, 0.5282], ["Sn", "2i", 0.1583, 0.715, 0.2133]], "relaxed_in": "r²SCAN", "starting_structure": "a calculated one from the Alexandria database"}, "ground_state": {"method": "r²SCAN", "program": "dft", "energy_above_hull_meV_per_atom": 56, "magnetic_order": "none"}, "notes_on_the_results": {"notes": ["By Löwdin's projections, Ru's d orbitals hold 7.47 electrons, and dxy + dx²−y² − (dxz + dyz)/2 − dz² is −0.04, with z along the axis of Vzz. These counts move charge from anions to cations, so they compare only between sites with like neighbours, and to about 0.03 electron. A positive imbalance makes Vzz more positive, but uneven p orbitals, which aren't counted, often outweigh it.", "The remaining notes are on the crystal's structure and ground state.", "The crystal lies 56 meV per atom above another structure of this formula, one built by analogy with a form of La₃RhSn, in space group Pnma."]}, "run_times": {"this_property": ["r²SCAN single point with electric field gradients, 2 runs (10 atoms): 73 s (672 k-points) and 1.8 min (1,404 k-points) on 16 vCPUs (Intel Xeon).", "r²SCAN single point (10 atoms, 320 k-points): 36 s on 16 vCPUs (Intel Xeon).", "Together these used 58 vCPU-minutes."]}}